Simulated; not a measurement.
{"formula": "ReTe2Cl12", "space_group": "P-1", "property": "band gap", "method": {"name": "HSE06, without phonons or spin–orbit coupling", "program": "dft", "known_error": "In our one test on a magnet of a 4d or 5d metal HSE06's gap was about 2 eV wider than the measured one, and in 44 magnetic insulators of 3d metals it missed by 0.7 eV on average."}, "notes": ["Whether the gap is direct is judged in the zone of the magnetic cell, which is twice as large as the crystal's primitive cell and folds its bands.", "Excitations within a partly filled d shell can absorb light far below this gap.", "Spin–orbit coupling, which is left out, may change this gap.", "The remaining notes are on the crystal's structure and ground state.", "The magnetic orders were compared without spin–orbit coupling, which is strong on Re, and can change which is lowest.", "r²SCAN+rVV10 can choose the wrong magnetic order, or give one to a crystal that really has none."], "caution": "The crystal's structure or ground state is in some doubt; see the notes after the results.", "structure": {"cell": {"a": 6.472, "b": 6.933, "c": 10.589, "alpha": 71.52, "beta": 88.54, "gamma": 64.7}, "sites": [["Re", "1a", 0, 0, 0], ["Te", "2i", 0.2578, 0.5034, 0.75], ["Cl", "2i", -0.0026, 0.2408, 0.7845], ["Cl", "2i", 0.0283, 0.2646, 0.4342], ["Cl", "2i", 0.0789, 0.2218, 0.1018], ["Cl", "2i", 0.3989, 0.7818, 0.0104], ["Cl", "2i", 0.4383, 0.7429, 0.6941], ["Cl", "2i", 0.4897, 0.2633, 0.6387]], "relaxed_in": "r²SCAN+rVV10", "starting_structure": "a calculated one from the Materials Project"}, "values": {"band_gap_eV": 2.54, "gap_type": "indirect", "least_direct_gap_eV": 2.62, "band_gap_with_spin_orbit_eV": null}, "ground_state": {"method": "r²SCAN+rVV10", "program": "dft", "energy_above_hull_meV_per_atom": 0, "band_gap_eV": 1.57, "band_gap_with_spin_orbit_eV": 1.41, "magnetic_order": "antiferromagnetic"}, "notes_on_the_results": {"notes": ["HSE06 with spin–orbit coupling isn't set up here for magnets. The change that the coupling makes in r²SCAN+rVV10 would leave a gap of 2.38 eV, but what it does to this partly filled shell there needn't hold in HSE06.", "The remaining notes are on the crystal's structure and ground state.", "The ground state's band edges weren't searched for again with spin–orbit coupling, so its gap with that may be too wide."]}, "run_times": {"this_property": ["HSE06 single point with band energies (30 atoms, 12 k-points, bands at 8 k-points, spin-polarised): 70 s on 32 vCPUs (AMD EPYC)."]}}